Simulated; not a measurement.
{"formula": "SrAgGa2", "space_group": "R-3m", "property": "relaxed structure and formation energy", "method": {"name": "r²SCAN", "program": "dft", "known_error": "On alloys and other crystals with few anions or none in our tests, it missed measured formation enthalpies by 0.05 eV per atom and volumes by 1.5% on average. Its competing phases and elements may have used any of our builds. Put on one zero, their energies agreed within 0.13 meV per atom in nine of ten, but about one magnetic run in fifty ended in another state."}, "notes": ["A learned potential took the relaxation's first steps, and DFT finished it. No distortion of lower symmetry was looked for, except any that an order of spins or orbitals brings, so the crystal may be unstable against one.", "The hull is built from a list of measured and predicted phases of these elements, in the same method. Most of those were relaxed by a learned potential and then loosely by DFT, which in a few left the potential's cell as it was.", "In our tests the cohesive energies of 22 transition metals missed by 0.4 eV per atom on average, and a compound carries its elements' errors in proportion.", "The states at the Fermi level are averaged over about 0.1 eV.", "The formation energy is relative to fcc Sr (ferromagnetic in r²SCAN, unlike the real metal; the moments lower that metal by about 8 meV per Sr atom), fcc Ag and α-Ga.", "Our list of phases has no other structure of this formula, so none was compared."], "structure": {"cell": {"a": 4.422, "c": 16.997}, "sites": [["Sr", "3a", 0, 0, 0], ["Ag", "3b", 0, 0, 0.5], ["Ga", "6c", 0, 0, 0.2087]], "relaxed_in": "r²SCAN", "before_relaxation": {"source": "a calculated one from the Alexandria database", "space_group": "R-3m", "cell": {"a": 4.496, "c": 16.812}, "sites": [["Sr", "3a", 0, 0, 0], ["Ag", "3b", 0, 0, 0.5], ["Ga", "6c", 0, 0, 0.2099]]}}, "values": {"formation_energy_eV_per_atom": -0.352, "energy_above_hull_meV_per_atom": 100, "cohesive_energy_eV_per_atom": 2.94, "band_gap_eV": 0.0, "states_at_fermi_level_per_eV_per_atom": 0.44, "unenhanced_sommerfeld_coefficient_mJ_per_K2_per_mol_of_atoms": 1.04, "density_g_per_cm3": 5.8, "volume_Å3_per_atom": 23.98, "magnetic_order": "none", "dimensions_of_bonding": 3, "is_polar": false, "nearest_neighbours_Å": {"Ag–Ga": 2.65, "Sr–Ga": 3.32}, "neighbours": {"Sr": "8 Ga (6 at 3.32 and 2 at 3.55 Å) and 6 Ag at 3.81 Å", "Ag": "6 Ga at 2.65 Å and 6 Sr at 3.81 Å [distorted icosahedron]", "Ga": "3 Ag at 2.65 Å, 3 Ga at 2.92 Å and 4 Sr (3 at 3.32 and 1 at 3.55 Å)"}, "lowest_mixture_of_other_formulas": [{"formula": "SrGa2", "space_group": "P6/mmm", "share_of_atoms": 0.75, "formation_energy_eV_per_atom": -0.602, "structure_is_from": "the Materials Project"}, {"formula": "Ag", "share_of_atoms": 0.25}], "energy_above_that_mixture_meV_per_atom": 100}, "notes_on_the_results": {"notes": ["No moments survive from a start with parallel spins."]}, "run_times": {"relaxation_and_ground_state": ["The learned potential PET-MAD, first guess at the structure, which DFT may not use (4 atoms): 8 s on 4 vCPUs (AMD EPYC).", "r²SCAN single point, 3 runs (4 atoms): from 7 s (320 k-points, light settings) to 9 s (320 k-points, spin-polarised, light settings) on 4 vCPUs (Intel Xeon), summing to 24 s.", "r²SCAN relaxation (4 atoms, 500 k-points, 5 steps): 17 s on 4 vCPUs (Intel Xeon).", "r²SCAN relaxation (4 atoms, 2,560 k-points, 4 steps): 18 s on 16 vCPUs (Intel Xeon).", "r²SCAN single point with band energies (4 atoms, 500 k-points, bands at 264 k-points): 15 s on 4 vCPUs (Intel Xeon).", "Together these used 9.1 vCPU-minutes."]}}